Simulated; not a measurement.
{"material": "amorphous Si₇₀Ca₂₄Al₆ oxynitride with 68% N", "nominal_atomic_percent": {"Al": 2.62, "Ca": 10.48, "N": 38.32, "O": 18.03, "Si": 30.55}, "how_its_cells_were_made": "The learned potential PET-MAD-S 1.6 cooled 6 melts of about 101 atoms (starting temperature 3500 to 4100 K) at 77 to 91 K/ps, with its pressure corrected to DFT's, to 45% of their starting temperature, and then to 300 K in a few ps. VASP, in r²SCAN+rVV10 without spin, then relaxed each glass's atoms and volume at 0 K. Springs kept the hot anions from pairing. So fast a quench leaves more disorder than a real glass has, and the composition may really crystallise or unmix.", "cell": "Number 1 of 6. One cell's values scatter about the glass's.", "atoms_in_the_cell": {"Al": 3, "Ca": 10, "N": 39, "O": 18, "Si": 31}, "structure": {"method": "A learned potential's quench, last relaxed in r²SCAN+rVV10 by our DFT code.", "cubic_cell_side_angstrom": 10.921, "positions_angstrom": {"Al": [[9.23, 10.71, 7.66], [2.62, 5.0, 5.6], [2.23, 0.57, 8.32]], "Ca": [[9.6, 1.7, 4.56], [10.36, 1.45, 0.01], [7.83, 4.89, 2.91], [6.82, 10.19, 4.38], [6.29, 3.57, 10.26], [8.87, 9.46, 1.37], [3.4, 9.62, 6.14], [4.27, 5.2, 2.13], [1.8, 7.14, 0.5], [2.62, 3.61, 10.06]], "N": [[7.0, 6.09, 5.05], [0.01, 8.55, 5.8], [1.57, 9.74, 7.91], [1.26, 5.64, 9.72], [5.33, 6.06, 8.66], [2.91, 5.26, 7.43], [3.3, 2.1, 2.8], [10.27, 9.78, 3.45], [3.05, 1.12, 6.79], [7.41, 1.35, 3.46], [0.35, 2.68, 2.58], [9.46, 6.08, 9.07], [3.77, 6.12, 4.49], [8.09, 8.26, 10.29], [5.18, 1.88, 5.37], [9.0, 10.7, 5.87], [9.66, 1.22, 8.59], [1.72, 9.47, 10.78], [9.6, 6.07, 6.18], [2.22, 8.74, 3.61], [5.32, 4.78, 6.22], [3.05, 7.6, 9.11], [5.71, 1.2, 1.4], [7.67, 7.39, 7.45], [3.94, 10.1, 1.6], [10.68, 3.85, 0.09], [3.59, 10.52, 9.1], [7.74, 3.4, 5.05], [5.37, 7.8, 10.92], [1.35, 0.13, 2.01], [9.79, 8.99, 8.32], [4.68, 3.12, 8.26], [6.1, 10.42, 10.4], [5.8, 8.9, 8.5], [2.68, 3.23, 5.11], [1.43, 0.72, 4.43], [6.58, 9.28, 1.97], [10.44, 3.98, 8.19], [1.29, 6.14, 4.94]], "O": [[4.41, 3.38, 0.62], [8.5, 0.74, 1.06], [6.43, 6.28, 1.98], [1.27, 1.94, 8.94], [3.01, 1.25, 0.32], [0.89, 7.13, 7.49], [7.51, 3.22, 1.28], [8.43, 8.3, 4.82], [0.44, 2.14, 6.45], [9.95, 5.17, 2.46], [4.45, 7.72, 2.56], [3.72, 5.72, 10.89], [5.38, 3.47, 3.54], [5.13, 7.59, 6.3], [2.14, 6.16, 2.37], [7.77, 4.54, 7.46], [5.61, 0.62, 7.73], [4.63, 9.78, 4.31]], "Si": [[10.71, 4.0, 1.75], [2.05, 6.33, 8.44], [5.85, 7.74, 1.66], [2.49, 10.62, 0.83], [2.31, 6.89, 3.79], [0.28, 8.78, 7.48], [9.69, 9.43, 4.99], [5.59, 10.45, 1.12], [8.78, 7.69, 8.88], [6.54, 8.78, 10.1], [9.29, 5.12, 7.64], [7.36, 1.67, 1.78], [3.84, 9.18, 3.04], [2.51, 9.23, 9.32], [0.16, 6.84, 5.88], [5.99, 7.44, 7.72], [4.42, 6.8, 9.95], [1.0, 10.12, 3.45], [1.89, 1.8, 5.72], [7.02, 4.56, 6.0], [4.65, 1.82, 7.07], [4.18, 1.95, 1.32], [4.06, 2.67, 4.24], [8.17, 7.05, 5.85], [10.8, 2.3, 8.03], [5.24, 10.47, 8.91], [4.54, 4.73, 7.72], [10.67, 4.92, 9.68], [5.23, 6.24, 5.31], [1.6, 1.61, 2.89], [6.55, 2.44, 4.4]]}}, "density": {"method": "The volume that VASP's r²SCAN+rVV10 gave after the learned potential's quench.", "known_error": "It was 4% from the measured density (root mean square) in 45 oxide glasses and dense films.", "g_per_cm3": 2.79}, "thermal_conductivity": {"method": "Calculated by the harmonic theory of Allen and Feldman, in r²SCAN+rVV10 without spin, by our plane-wave PAW DFT code. That relaxed the cell's atoms again at its volume, to 0.003 eV/Å, and found its force constants by perturbation theory, at 500 eV and Γ. They were interpolated to 4×4×4 wavevectors, with the long-ranged forces of the Born charges. A mode's diffusivity sums its couplings to the others by the heat flux, and we gave that sum's delta function a Gaussian's standard deviation of 1.5 meV, which is four spacings of the lower half of the modes. The modes have Bose–Einstein statistics, and the structure is frozen at every temperature. Anharmonicity, the long free paths of sound waves, any electrons' heat and a film's interfaces are left out.", "known_error": "It usually reads low, and it failed its check on films. For about 55 bulk oxide glasses at room temperature, it gave a median 0.8 of the measured value, and 0.65 to 1.1 for eight in ten. About a quarter of those were measured as diffusivities, which we multiplied by our own heat capacities. For 19 oxide and nitride films the median was 0.8 too, but that range was 0.5 to 1.6, and it predicted the changes between one laboratory's films no better than assuming none. In–Zn and In–Ga–Zn oxides read 0.45 to 0.75, and no oxide of Hf or Zr could be checked. Other temperatures are nearly unchecked, and the cold values can be much lower still, as Si₃N₄'s was at 100 K.", "at_300_k_w_per_m_k": 0.926, "along_x_y_and_z_at_300_k_w_per_m_k": [0.897, 0.976, 0.907], "by_temperature_w_per_m_k": {"100 K": 0.402, "150 K": 0.599, "200 K": 0.742, "250 K": 0.847, "300 K": 0.926, "400 K": 1.03, "500 K": 1.1, "600 K": 1.14}}, "dielectric_response": {"method": "Perturbation theory in r²SCAN+rVV10 by our DFT code, on a shifted 2×2×2 mesh, with the ions' part from the harmonic modes at Γ. One soft mode can dominate that part in a cell.", "known_error": "These weren't themselves checked against measurements. In 356 oxide cells both constants were a median 2% above those of a method in VASP, whose static constant erred by about 25% against measured oxides. That one was 1.6 to 1.8 times too high for five of nine films with much La or Zr, and only 0.4 to 0.6 of the four highest measured constants, those of Nb₂O₅, SrTa₂O₆, LaLuO₃ and a bismuth borate.", "electronic_dielectric_constant": 3.45, "static_dielectric_constant": 12.5, "mean_born_charges_e": {"Al": 2.52, "Ca": 2.45, "N": -2.32, "O": -1.99, "Si": 3.04}}, "run_times": ["r²SCAN+rVV10 relaxation, perturbation theory with a field and Allen–Feldman sums in our DFT code (101 atoms): 393 s on 16 vCPUs (AMD EPYC)."]}